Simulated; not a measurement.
{"formula": "Na2SmAcTe4", "space_group": "P2/m", "property": "relaxed structure and formation energy", "method": {"name": "r²SCAN+rVV10", "program": "our DFT code", "known_error": "On compounds with a large volume per atom in our tests, it missed measured formation enthalpies by 0.06 eV per atom and volumes by 1.7% on average."}, "notes": ["A learned potential took the relaxation's first steps, and DFT finished it. No distortion of lower symmetry was looked for, except any that an order of spins or orbitals brings, so the crystal may be unstable against one.", "The values with spin–orbit coupling rest on a further run, with no atom moved. All the others leave it out. In our tests on six compounds, our DFT code and VASP differed by 0.01 eV per atom on average in the coupling's effect on the formation energy.", "The hull is built from a list of measured and predicted phases of these elements, in the same method. Most of those were relaxed by a learned potential and then loosely by DFT, which in a few left the potential's cell as it was.", "A label such as Na1 counts that element's sites, in the structure's order.", "The formation energy is relative to bcc Na, rhombohedral Sm, fcc Ac and trigonal Te.", "Our list of phases has no other structure of this formula, so none was compared.", "Sm is calculated as trivalent, with its 4f electrons held in the core, so their moment and levels are left out. Its PAW file is pslibrary's, regenerated with an added f projector that was set by agreement with VASP.", "Holding 4f in the core leaves false steps in formation energy from one lanthanide to the next. The energy above the hull mostly cancels these steps. A frozen 4f shell overstates the lanthanides' contraction. In our r²SCAN tests against measured cells, insulators' volumes were typically 2% too large with Pr or Nd and 1 to 2% too small with Dy to Tm, against 0.5% too large with Y, La or Lu. Sm's empty 4f level may really lie below the conduction band, and narrow the gap.", "Actinium has no stable isotope, so this crystal is radioactive.", "The gap in r²SCAN+rVV10 is typically 20 to 30% too narrow, by our tests.", "With spin–orbit coupling a gap in r²SCAN+rVV10 is usually too narrow, so it needn't be nearer the real one than the gap without.", "Its values with spin–orbit coupling are our DFT code's without it, plus the changes that VASP finds in r²SCAN, since our DFT code can't add it with our PAW files that hold 4f electrons in the core."], "structure": {"cell": {"a": 7.898, "b": 4.605, "c": 7.996, "beta": 109.65}, "sites": [["Na", "1a", 0, 0, 0], ["Na", "1f", 0, 0.5, 0.5], ["Sm", "1e", 0.5, 0.5, 0], ["Ac", "1g", 0.5, 0, 0.5], ["Te", "2m", 0.2576, 0, 0.7648], ["Te", "2n", 0.25, 0.5, 0.2366]], "relaxed_in": "r²SCAN+rVV10", "before_relaxation": {"source": "a calculated one from the Alexandria database", "space_group": "P2/m", "cell": {"a": 8.021, "b": 4.645, "c": 8.054, "beta": 109.51}, "sites": [["Na", "1a", 0, 0, 0], ["Na", "1f", 0, 0.5, 0.5], ["Sm", "1e", 0.5, 0.5, 0], ["Ac", "1g", 0.5, 0, 0.5], ["Te", "2m", 0.2613, 0, 0.7655], ["Te", "2n", 0.2541, 0.5, 0.2385]]}}, "values": {"formation_energy_eV_per_atom": -1.604, "energy_above_hull_meV_per_atom": 11, "band_gap_eV": 1.68, "gap_is_direct": false, "least_direct_gap_eV": 1.7, "density_g_per_cm3": 5.66, "volume_Å3_per_atom": 34.24, "magnetic_order_without_4f_moments": "none", "formation_energy_with_spin_orbit_eV_per_atom": -1.586, "band_gap_with_spin_orbit_eV": 1.4, "least_direct_gap_with_spin_orbit_eV": 1.43, "dimensions_of_bonding": 3, "is_polar": false, "nearest_neighbours_Å": {"Sm–Te": 3.16, "Na–Te": 3.2, "Ac–Te": 3.29}, "neighbours": {"Na1": "6 Te at 3.20 Å [NaTe₆ octahedron]", "Na2": "6 Te (4 at 3.32 and 2 at 3.34 Å) [NaTe₆ octahedron]", "Sm": "6 Te (2 at 3.16 and 4 at 3.18 Å) [SmTe₆ octahedron]", "Ac": "6 Te (4 at 3.29 and 2 at 3.30 Å) [AcTe₆ octahedron, angles 87 to 93°]", "Te1": "2 Sm at 3.18 Å, 3 Na (1 at 3.20 and 2 at 3.32 Å) and 1 Ac at 3.30 Å", "Te2": "1 Sm at 3.16 Å, 3 Na (2 at 3.20 and 1 at 3.34 Å) and 2 Ac at 3.29 Å"}, "lowest_mixture_of_other_formulas": [{"formula": "NaAcTe2", "space_group": "R-3m", "share_of_atoms": 0.5, "formation_energy_eV_per_atom": -1.651, "structure_is_by_analogy": true}, {"formula": "NaSmTe2", "space_group": "R-3m", "share_of_atoms": 0.5, "formation_energy_eV_per_atom": -1.58, "structure_is_from": "the Materials Project"}], "energy_above_that_mixture_meV_per_atom": 11}, "notes_on_the_results": {"notes": ["Through its 6 Te, Na1 shares edges with 6 Na, 4 Sm and 2 Ac, and corners with 6 Ac. Through its 6 Te, Na2 shares edges with 6 Na, 2 Sm and 4 Ac, and corners with 6 Sm. Through its 6 Te, Sm shares edges with 6 Na, 2 Sm and 4 Ac, and corners with 6 Na. Through its 6 Te, Ac shares edges with 6 Na, 4 Sm and 2 Ac, and corners with 6 Na.", "No moments survive from a start with parallel spins.", "The band gap is indirect, from a point near k = (0, 0.11, 0) to the zone-boundary point k = (0.5, 0.5, −0.5). The least direct gap lies at Γ. Here k is in the reciprocal axes of the conventional cell.", "In VASP's r²SCAN, the gap with spin–orbit coupling is 1.43 eV, against 1.70 eV without it. Its band edges weren't searched for again with spin–orbit coupling, so its gap with that may be too wide."]}, "run_times": {"relaxation_and_ground_state": ["The learned potential PET-OMat, first guess at the structure, which DFT may not use (8 atoms): 7 s on 4 vCPUs (Intel Xeon).", "Our DFT code, r²SCAN+rVV10 single point, 2 runs (8 atoms): 16 s (128 k-points) and 27 s (32 k-points, spin-polarised) on 4 vCPUs (AMD EPYC).", "Our DFT code, r²SCAN+rVV10 relaxation (8 atoms, 32 k-points, 6 steps): 51 s on 4 vCPUs (AMD EPYC).", "Our DFT code, r²SCAN+rVV10 single point with band energies (8 atoms, 32 k-points, bands at 100 k-points): 9 s on 16 vCPUs (AMD EPYC).", "Our DFT code, r²SCAN+rVV10 single point with band energies, 2 runs (8 atoms, 32 k-points, bands at 10 k-points): 10 to 12 s each on 4 vCPUs (AMD EPYC)."]}}